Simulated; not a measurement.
{"material": "amorphous Si₆₂B₂₈Ca₁₀ oxynitride with 58% N", "family": "silicate glasses and oxynitrides", "design": {"base": "Si", "second": "Ca", "second_percent": 10, "third": "B", "third_percent": 28, "fourth": null, "fourth_percent": 0, "nitrogen": 58}, "nominal_atomic_percent": {"B": 11.84, "Ca": 4.23, "N": 33.47, "O": 24.24, "Si": 26.22}, "method": "One cell of this glass, which learned potentials quenched from the melt and DFT then relaxed. One cell's values scatter about the glass's. Springs kept the hot anions from pairing. So fast a quench leaves more disorder than a real glass has, and the composition may really crystallise or unmix. VASP then calculated the cells in r²SCAN+rVV10 at one k-point, without spin. A cell counts as relaxed if no force is over 0.15 eV/Å. A learned potential proposes how the ions follow a strain or a field, and directions in which it slides are pinned. That can leave one cell's modulus a fifth too high. The moduli are Voigt's averages, an upper bound. Neighbours are counted within 1.32 times the cation's usual distance to its three nearest anions, and their means are over the cations. The mean bond length averages each kind of bond's median. The formation energy is from the elements' crystals and molecules, whose runs had their own cutoff and k-meshes, with no correction. The electrons' responses are plain r²SCAN's. The spectrum is of independent electrons on a finer mesh, with the empty bands raised by HSE06's shift. Tauc's line is fitted where α is 30,000 to 200,000 per cm, and no gap is given where it ends well below the cells' lowest transitions. The index is at 633 nm, from ε∞ in a finite field, with that spectrum's dispersion.", "check_against_measurements": {"summary": "Against measurements on dense films and bulk glasses of oxides and oxynitrides, this method's mean error, and its root-mean-square error in a change, were: density 1% low and 5% (45 cases); Young's modulus 18% low and 21% (29 cases); index 1% high and 3% (34 cases); dielectric constant κ 3% low and 37% (76 cases); Tauc gap 13% low and 23% (31 cases, and 1 with no value). Over amorphous materials of all sorts, they were 1% high and 2% for 50 bond lengths, and 1% high and 13% for 53 coordination numbers. No formation energy or thermal conductivity was compared.", "properties": {"density": {"bar": "met", "least_change_taken_as_resolved": "12%"}, "Young's modulus": {"bar": "missed, with an error in a change of 21% (23% among films), against a bar of 11% and 64% for predicting no change", "least_change_taken_as_resolved": "26%"}, "refractive index": {"bar": "missed, with an error in a change of 4.1% among films, against a bar of 3.5% and 19% for predicting no change", "least_change_taken_as_resolved": "7%"}, "dielectric constant κ": {"bar": "missed, with an error in a change of 37% (45% among films), against a bar of 15% and 90% for predicting no change", "least_change_taken_as_resolved": "57%"}, "Tauc gap": {"bar": "missed, with an error in a change of 23%, against a bar of 9% and 39% for predicting no change", "least_change_taken_as_resolved": "26%"}, "mean bond length": {"bar": "missed, with an error in a change of 2.7% among films, against a bar of 2% and 22% for predicting no change", "least_change_taken_as_resolved": "4%"}, "mean coordination number": {"bar": "missed, with an error in a change of 13% (15% among films), against a bar of 10% and 69% for predicting no change", "least_change_taken_as_resolved": "17%"}}}, "caution": "Some of these results are doubtful; see the notes after them.", "atoms_in_the_cell": {"B": 12, "Ca": 4, "N": 34, "O": 25, "Si": 27}, "density_g_per_cm3": 2.463, "youngs_modulus_gpa": 118.674, "mean_coordination": 3.791, "mean_bond_length_angstrom": 1.74, "formation_energy_ev_per_atom": -1.773, "bulk_modulus_gpa": 83.952, "shear_modulus_gpa": 46.929, "failures": [], "structure_from_the_learned_potential": {"cubic_cell_side_angstrom": 10.933, "positions_angstrom": {"B": [[9.468, 10.262, 9.075], [8.048, 10.09, 4.585], [8.506, 3.262, 9.658], [6.1, 10.726, 9.467], [2.534, 9.089, 5.094], [2.081, 8.118, 6.667], [10.18, 9.149, 3.135], [3.078, 3.817, 1.376], [1.933, 1.459, 1.034], [3.662, 7.936, 1.977], [3.977, 4.515, 10.178], [0.541, 0.741, 9.935]], "Ca": [[9.269, 2.47, 3.87], [0.599, 0.244, 5.483], [6.539, 3.901, 1.464], [10.565, 7.13, 8.603]], "N": [[6.289, 3.743, 8.393], [2.969, 4.92, 4.328], [1.466, 5.126, 8.883], [2.0, 7.615, 7.956], [4.461, 3.467, 6.373], [8.922, 9.072, 4.078], [9.544, 1.104, 6.459], [0.835, 6.297, 2.99], [6.511, 9.528, 10.202], [2.066, 0.531, 2.119], [8.319, 3.715, 10.854], [1.459, 1.161, 10.698], [4.112, 5.304, 8.995], [8.901, 6.474, 3.207], [9.361, 8.977, 9.589], [3.692, 6.784, 2.864], [4.603, 0.398, 5.985], [2.198, 2.789, 1.749], [3.041, 9.973, 4.083], [2.887, 4.61, 0.179], [5.682, 5.869, 6.655], [9.773, 4.103, 2.293], [2.251, 8.504, 1.83], [7.045, 7.134, 5.128], [7.903, 4.413, 5.953], [7.288, 10.133, 5.875], [10.428, 0.415, 9.088], [0.373, 9.824, 3.58], [6.82, 1.789, 6.716], [10.214, 4.984, 7.503], [2.257, 7.678, 5.211], [8.714, 2.75, 8.421], [10.24, 8.344, 1.854], [7.318, 7.738, 8.017]], "O": [[4.272, 4.133, 2.103], [5.737, 10.519, 8.149], [9.207, 6.143, 0.537], [5.239, 0.667, 3.408], [6.674, 10.375, 1.76], [5.841, 4.975, 3.893], [5.143, 8.579, 6.445], [0.438, 2.566, 8.188], [0.047, 4.236, 10.835], [8.242, 10.624, 8.319], [0.511, 1.948, 3.972], [4.415, 1.834, 8.317], [10.31, 4.646, 4.755], [4.778, 8.497, 1.346], [9.543, 6.869, 5.795], [3.154, 5.601, 6.759], [6.178, 1.108, 9.976], [3.059, 1.785, 4.349], [1.592, 3.692, 6.404], [4.891, 3.439, 10.514], [7.4, 7.899, 1.286], [7.956, 0.337, 3.852], [2.102, 9.543, 6.363], [7.204, 2.122, 2.35], [1.001, 6.661, 0.213]], "Si": [[6.347, 7.451, 6.723], [9.506, 5.231, 6.063], [6.292, 9.056, 0.925], [7.994, 0.483, 6.787], [8.871, 7.289, 1.664], [5.032, 4.695, 7.639], [9.595, 4.513, 0.714], [7.499, 3.276, 7.263], [1.889, 1.895, 3.187], [7.727, 8.855, 9.102], [1.347, 5.137, 10.57], [2.281, 6.495, 3.953], [5.023, 1.874, 6.772], [0.843, 7.477, 1.665], [8.596, 7.463, 4.574], [0.667, 4.119, 7.721], [6.615, 5.476, 5.292], [10.032, 1.712, 7.971], [6.73, 0.682, 2.783], [1.857, 9.918, 2.761], [5.657, 10.093, 6.569], [5.501, 2.47, 9.33], [2.689, 6.109, 8.216], [3.998, 0.434, 4.397], [3.01, 4.242, 5.875], [4.305, 5.236, 3.32], [10.269, 5.365, 3.275]]}}, "structure_relaxed_by_dft": {"cubic_cell_side_angstrom": 10.906, "positions_angstrom": {"B": [[9.453, 10.223, 9.088], [8.024, 10.066, 4.58], [8.471, 3.254, 9.631], [6.093, 10.706, 9.452], [2.515, 9.059, 5.058], [2.059, 8.092, 6.646], [10.168, 9.136, 3.123], [3.07, 3.824, 1.374], [1.92, 1.481, 1.023], [3.66, 7.924, 1.965], [3.976, 4.522, 10.164], [0.561, 0.737, 9.931]], "Ca": [[9.214, 2.477, 3.857], [0.601, 0.269, 5.474], [6.533, 3.932, 1.48], [10.55, 7.069, 8.683]], "N": [[6.275, 3.736, 8.379], [2.966, 4.895, 4.302], [1.476, 5.09, 8.858], [1.991, 7.58, 7.93], [4.448, 3.444, 6.36], [8.914, 9.064, 4.077], [9.516, 1.08, 6.463], [0.839, 6.271, 2.954], [6.503, 9.508, 10.178], [2.046, 0.541, 2.102], [8.277, 3.688, 10.834], [1.515, 1.21, 10.63], [4.116, 5.31, 8.98], [8.885, 6.468, 3.187], [9.337, 8.93, 9.574], [3.693, 6.769, 2.851], [4.576, 0.385, 5.981], [2.187, 2.811, 1.762], [3.054, 9.931, 4.056], [2.883, 4.616, 0.186], [5.675, 5.839, 6.623], [9.739, 4.087, 2.289], [2.254, 8.479, 1.81], [7.031, 7.124, 5.109], [7.896, 4.399, 5.927], [7.258, 10.092, 5.868], [10.39, 0.418, 9.111], [0.392, 9.792, 3.578], [6.8, 1.784, 6.694], [10.193, 4.977, 7.494], [2.244, 7.646, 5.187], [8.691, 2.738, 8.4], [10.221, 8.329, 1.837], [7.296, 7.693, 7.998]], "O": [[4.279, 4.13, 2.087], [5.73, 10.499, 8.132], [9.189, 6.119, 0.524], [5.209, 0.692, 3.396], [6.672, 10.37, 1.761], [5.845, 4.955, 3.869], [5.104, 8.539, 6.438], [0.444, 2.55, 8.159], [0.04, 4.2, 10.802], [8.212, 10.575, 8.315], [0.475, 1.942, 3.956], [4.396, 1.84, 8.315], [10.298, 4.65, 4.743], [4.781, 8.494, 1.351], [9.534, 6.866, 5.774], [3.158, 5.563, 6.742], [6.172, 1.115, 9.963], [3.017, 1.772, 4.361], [1.574, 3.688, 6.365], [4.882, 3.442, 10.508], [7.39, 7.889, 1.278], [7.927, 0.353, 3.858], [2.051, 9.519, 6.328], [7.178, 2.15, 2.362], [0.982, 6.64, 0.186]], "Si": [[6.322, 7.421, 6.704], [9.489, 5.231, 6.054], [6.283, 9.052, 0.921], [7.961, 0.469, 6.783], [8.858, 7.276, 1.646], [5.011, 4.679, 7.611], [9.56, 4.487, 0.707], [7.482, 3.27, 7.24], [1.863, 1.903, 3.18], [7.703, 8.82, 9.073], [1.339, 5.106, 10.54], [2.273, 6.469, 3.928], [5.009, 1.855, 6.764], [0.843, 7.465, 1.643], [8.582, 7.454, 4.557], [0.668, 4.1, 7.693], [6.617, 5.463, 5.266], [10.008, 1.695, 7.968], [6.707, 0.7, 2.787], [1.864, 9.899, 2.734], [5.629, 10.053, 6.563], [5.492, 2.472, 9.324], [2.694, 6.088, 8.195], [3.978, 0.43, 4.396], [3.005, 4.211, 5.843], [4.306, 5.225, 3.307], [10.25, 5.351, 3.257]]}}, "notes_on_the_results": {"known_limit": "Over the 6 cells of amorphous Si₆₂B₂₈Ca₁₀ oxynitride with 58% N, 7 of the 72 B atoms have only two neighbours. The learned potential's fast quench often leaves such atoms, so boron's coordination here, and the properties that depend on it, needn't be a real glass's."}, "run_times": ["melt and quench on the learned potential PET-MAD-S 1.6 (with VASP's single points, to correct its pressure), 6 runs (101 to 102 atoms): 5,430 to 7,008 s each on 4 vCPUs (AMD EPYC).", "r²SCAN+rVV10 relaxation in VASP, 6 runs (101 to 102 atoms): 350 to 655 s each on 16 vCPUs (AMD EPYC, Intel Xeon).", "r²SCAN response to a field in VASP, 4 runs (101 to 102 atoms): 1,300 to 1,576 s each on 16 vCPUs (AMD EPYC, Intel Xeon).", "r²SCAN+rVV10 force constants in VASP, 4 runs (101 to 102 atoms): 438 to 609 s each on 16 vCPUs (AMD EPYC, Intel Xeon).", "r²SCAN+rVV10 elastic constants in VASP, 6 runs (101 to 102 atoms): 497 to 1,088 s each on 16 vCPUs (AMD EPYC, Intel Xeon).", "HSE06 levels in VASP, 4 runs (101 to 102 atoms): 98 to 157 s each on 16 vCPUs (AMD EPYC).", "r²SCAN optical spectrum in VASP, 4 runs (101 to 102 atoms): 353 to 1,262 s each on 16 vCPUs (AMD EPYC, Intel Xeon)."]}